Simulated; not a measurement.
{"formula": "Sc(OH)Br2·5H2O", "space_group": "P-1", "property": "effective masses", "method": {"name": "r²SCAN+rVV10 without spin–orbit coupling or phonons, as the bare bands' conductivity masses, averaged over each edge's carriers at 300 K", "program": "The DFT code and BoltzTraP2 26.3.1"}, "notes": ["A carrier's mass is the harmonic mean over directions.", "The distance to the next band is the least at one k-point, among the states within 0.1 eV of the edge.", "A density-of-states mass gives the effective density of states at 300 K, and can lie under the conductivity mass where a band isn't parabolic.", "Values are capped at 50 mₑ. A heavier mass is only rough, and the interpolation's noise can make it far too light.", "Coordinates of k are in the reciprocal axes of the conventional cell.", "The remaining notes are on the crystal's structure and ground state.", "In a crystal of molecules, the gap in r²SCAN+rVV10 was typically 35 to 45% narrower than by G₀W₀ in our tests."], "caution": "Some of these results are doubtful; see the notes after them.", "structure": {"cell": {"a": 7.213, "b": 8.293, "c": 8.645, "alpha": 94.16, "beta": 114.64, "gamma": 102.91}, "sites": [["Sc", "2i", 0.1273, 0.1591, 0.1733], ["O", "2i", 0.0269, 0.8998, 0.0929], ["O", "2i", 0.0513, 0.9189, 0.6829], ["O", "2i", 0.0494, 0.6511, 0.8882], ["O", "2i", 0.2953, 0.3572, 0.41], ["O", "2i", 0.3709, 0.3275, 0.1223], ["O", "2i", 0.4037, 0.083, 0.3417], ["H", "2i", 0.0359, 0.5541, 0.8092], ["H", "2i", 0.0455, 0.8223, 0.1739], ["H", "2i", 0.0689, 0.8424, 0.6013], ["H", "2i", 0.1586, 0.0261, 0.7125], ["H", "2i", 0.1875, 0.6762, 0.9892], ["H", "2i", 0.2563, 0.4609, 0.4265], ["H", "2i", 0.3477, 0.3234, 0.5231], ["H", "2i", 0.3849, 0.3068, 0.0155], ["H", "2i", 0.4265, 0.4484, 0.1664], ["H", "2i", 0.4239, 0.9756, 0.3096], ["H", "2i", 0.4545, 0.8392, 0.5877], ["Br", "2i", 0.1169, 0.6826, 0.4084], ["Br", "2i", 0.4691, 0.2522, 0.7923]], "relaxed_in": "r²SCAN+rVV10", "starting_structure": "a measured one from the Crystallography Open Database"}, "values": {"electron_mass_mₑ": 2.4, "electron_masses_by_direction_mₑ": {"at 19° from [01−1]": 1.9, "at 23° from [111]": 2.7, "at 19° from [1−10]": 3.0}, "electron_density_of_states_mass_mₑ": 1.5, "effective_density_of_conduction_states_at_300_K_per_cm3": 4.7e+19, "conduction_bottom_at": "Γ", "distance_to_the_next_conduction_band_eV": 0.15, "hole_mass_mₑ": 12, "hole_masses_by_direction_mₑ": {"at 7° from [01−1]": 5.7, "at 12° from a": 19, "at 11° from [111]": "over 50"}, "hole_density_of_states_mass_mₑ": 11, "effective_density_of_valence_states_at_300_K_per_cm3": 9.6e+20, "valence_top_at": "zone-boundary point k = (0, 0.5, −0.5)", "distance_to_the_next_valence_band_eV": 0.2}, "ground_state": {"method": "r²SCAN+rVV10", "program": "dft", "energy_above_hull_meV_per_atom": 0, "magnetic_order": "none"}, "notes_on_the_results": {"notes": ["Holes, whose edge lies at the zone-boundary point k = (0, 0.5, −0.5): 5.72 mₑ at 7° from [01−1], 19.1 at 12° from a and 75 at 11° from [111], with a harmonic mean of 12.5. Their density-of-states mass, with all bands and valleys, is 11.4 mₑ. At the edge's own wavevector, the next band lies 0.28 eV lower. Among the states within 0.1 eV of the edge, that vertical distance falls to about 0.20 eV."], "on_the_method": {"known_error": "We have no test on crystals of molecules or on bands as narrow as its holes', whose masses depend strongly on the functional, and whose real carriers often hop as small polarons."}}, "run_times": {"this_property": ["r²SCAN+rVV10 single point with band energies, 6 runs (40 atoms, 24 k-points): from 8 s (bands at 1 k-point) to 34 s (bands at 320 k-points) on 16 vCPUs (AMD EPYC), summing to 1.9 min.", "BoltzTraP2, band interpolation and Boltzmann transport (40 atoms, 6 bands, 367 irreducible k-points): 7 s on 4 vCPUs (AMD EPYC).", "Together these used 32 vCPU-minutes."]}}